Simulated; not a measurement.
{"material": "β-In₀.₂₅Ga₁.₇₅O₃/β-Al₀.₂₅Ga₁.₇₅O₃ on β-Al₀.₂₅Ga₁.₇₅O₃(001)", "family": "junctions of β-Ga₂O₃'s alloys", "design": {"substrate": "beta-Al0.25Ga1.75O3", "face": "001", "first": "beta-In0.25Ga1.75O3", "second": "beta-Al0.25Ga1.75O3"}, "junction": "β-In₀.₂₅Ga₁.₇₅O₃/β-Al₀.₂₅Ga₁.₇₅O₃ on β-Al₀.₂₅Ga₁.₇₅O₃(001)", "structure": "β-gallia", "substrate": "β-Al₀.₂₅Ga₁.₇₅O₃", "face": "(001)", "method": {"program": "dft", "version": "0.2.0 for most permittivities and relaxations of superlattices", "settings": "PAW at 520 eV. Each layer is relaxed in r²SCAN as a strained bulk crystal. Its band edges are those of a dielectric-dependent hybrid, which is PBE0 with its share of exact exchange set once to the inverse of the layer's electronic permittivity in r²SCAN. r²SCAN adds the shifts from a finer k-mesh and from spin–orbit coupling. The potentials at the atoms of an r²SCAN superlattice line up the two layers, whose middles are held while the interfaces relax, and the barriers are the mean of its two interfaces'."}, "check_against_measurements": {"summary": "The barrier for electrons was compared with 10 measured junctions of β-(Al,Ga)₂O₃ on β-Ga₂O₃ (Bhuiyan et al., 2020, 2021 and 2023; Wakabayashi et al., 2018), each a valence offset from photoemission plus measured gaps, with up to 52% Al, which was rounded to eighths. Its mean error was 0.07 eV in a value and 0.12 eV in a change between two junctions, but nine of the ten come from one laboratory and are uncertain by 0.15 to 0.2 eV, and four are on (100), which isn't offered here since its calculated value depends by up to 0.2 eV on where the alloy's cell is cut. The barrier for holes, on which the type of alignment rests, failed its check, and the face's effect, alloys with In or more Al, other substrates and the gaps are unchecked.", "properties": {"barrier for electrons": {"bar": "met", "least_change_taken_as_resolved": "0.2 eV"}}, "failed": {"barrier for holes": "an error in a change of 0.133 eV, against a bar of 0.06 and 0.125 for predicting no change"}}, "warnings": "An alloy is one small ordered cell, the interfaces are undoped, and the atoms don't vibrate. Whether a layer could be grown, or would relax its strain, separate or take another structure, is untested.", "definitions": "The barrier for electrons is the second layer's conduction edge less the first's, and that for holes is the first's valence edge less the second's. Of the four methods, the last is the result, and the only one that the check against measurements speaks of. The substrate only sets the lattice in the plane. Strain is positive under tension, against a lattice that in an alloy is interpolated linearly between calculated ones.", "barriers_from_the_first_layer_into_the_second_eV": {"r²SCAN": {"electrons": 0.35, "holes": -0.064}, "HSE06": {"electrons": 0.354, "holes": -0.066}, "dielectric-dependent hybrid": {"electrons": 0.395, "holes": 0.003}, "that hybrid with spin–orbit coupling": {"electrons": 0.395, "holes": 0.004}}, "calculated_alignment": "between straddling and staggered, as one barrier is under 0.1 eV", "layers": [{"material": "β-In₀.₂₅Ga₁.₇₅O₃", "is_an_ordered_model_of_an_alloy": true, "strains_along_the_cell_vectors_in_the_plane_percent": [-1.91, -2.04], "principal_strains_in_the_plane_percent": [-2.04, -1.91], "strain_along_the_growth_percent": 1.53, "mean_bonds_A": {"In–O": 2.129, "Ga–O": 1.994, "Ga–O in tetrahedra": 1.839}, "electronic_permittivity_r2scan": 3.8, "share_of_exact_exchange": 0.263, "orbitals_of_the_edges_r2scan": {"valence": {"O 2p": 0.98, "Ga 4p": 0.006, "Ga 3d": 0.006}, "conduction": {"O 2s": 0.313, "O 2p": 0.015, "In 5s": 0.11, "Ga 4s": 0.543, "Ga 4p": 0.017}}, "gap_eV": {"r²SCAN": 2.913, "HSE06": 4.05, "dielectric-dependent hybrid": 4.898, "that hybrid with spin–orbit coupling": 4.898}, "structure_before_relaxing_A": {"symbols": ["O", "O", "O", "O", "O", "O", "O", "O", "O", "O", "O", "O", "In", "Ga", "Ga", "Ga", "Ga", "Ga", "Ga", "Ga"], "cell": [[12.198, 0.0, 0.0], [0.0, 3.023, 0.0], [-1.366996, 0.0, 5.772]], "positions": [[1.8623, 0.0, 0.63492], [7.9613, 1.5115, 0.63492], [5.69889, 0.0, 1.483404], [11.79789, 1.5115, 1.483404], [9.490369, 0.0, 2.522364], [3.391369, 1.5115, 2.522364], [1.340635, 0.0, 3.249636], [7.439635, 1.5115, 3.249636], [5.132114, 0.0, 4.288596], [-0.966886, 1.5115, 4.288596], [8.968704, 0.0, 5.13708], [2.869704, 1.5115, 5.13708], [7.621443, 0.0, 1.812408], [1.522443, 1.5115, 1.812408], [3.209561, 0.0, 3.959592], [9.308561, 1.5115, 3.959592], [10.819946, 0.0, 1.18326], [4.720946, 1.5115, 1.18326], [0.011058, 0.0, 4.58874], [6.110058, 1.5115, 4.58874]]}, "structure_after_relaxing_A": {"symbols": ["O", "O", "O", "O", "O", "O", "O", "O", "O", "O", "O", "O", "In", "Ga", "Ga", "Ga", "Ga", "Ga", "Ga", "Ga"], "cell": [[12.198, 0.0, 0.0], [0.0, 3.023, 0.0], [-1.349658, 0.0, 5.790435]], "positions": [[1.92214, 0.0, 0.662073], [8.059939, 1.5115, 0.503617], [5.522892, -0.0, 1.363412], [11.827659, 1.5115, 1.484424], [9.619721, 0.0, 2.627606], [3.359838, 1.5115, 2.525135], [1.327083, 0.0, 3.239758], [7.484271, 1.5115, 3.388248], [5.104182, 0.0, 4.259282], [-0.878411, 1.5115, 4.378108], [9.078502, 0.0, 5.204921], [2.803703, 1.5115, 5.072175], [7.573809, -0.0, 1.849925], [1.492589, 1.5115, 1.844461], [3.203889, 0.0, 3.908126], [9.423245, 1.5115, 4.047249], [10.834209, -0.0, 1.209082], [4.528437, 1.5115, 1.075986], [0.108168, 0.0, 4.662767], [6.087552, 1.5115, 4.597995]]}}, {"material": "β-Al₀.₂₅Ga₁.₇₅O₃", "is_an_ordered_model_of_an_alloy": true, "strains_along_the_cell_vectors_in_the_plane_percent": [0.0, 0.0], "principal_strains_in_the_plane_percent": [0.0, 0.0], "strain_along_the_growth_percent": -0.02, "mean_bonds_A": {"Al–O": 1.944, "Ga–O": 1.994, "Ga–O in tetrahedra": 1.844}, "electronic_permittivity_r2scan": 3.66, "share_of_exact_exchange": 0.273, "orbitals_of_the_edges_r2scan": {"valence": {"O 2p": 0.985, "Ga 4p": 0.006, "Ga 3d": 0.006}, "conduction": {"O 2s": 0.314, "O 2p": 0.026, "Al 3s": 0.04, "Ga 4s": 0.607, "Ga 4p": 0.013}}, "gap_eV": {"r²SCAN": 3.199, "HSE06": 4.338, "dielectric-dependent hybrid": 5.296, "that hybrid with spin–orbit coupling": 5.297}, "structure_before_relaxing_A": {"symbols": ["O", "O", "O", "O", "O", "O", "O", "O", "O", "O", "O", "O", "Al", "Ga", "Ga", "Ga", "Ga", "Ga", "Ga", "Ga"], "cell": [[12.198, 0.0, 0.0], [0.0, 3.023, 0.0], [-1.383838, 0.0, 5.617047]], "positions": [[1.860448, 0.0, 0.617875], [7.959448, 1.5115, 0.617875], [5.694562, 0.0, 1.443581], [11.793562, 1.5115, 1.443581], [9.483009, 0.0, 2.45465], [3.384009, 1.5115, 2.45465], [1.331153, 0.0, 3.162398], [7.430153, 1.5115, 3.162398], [5.1196, 0.0, 4.173466], [-0.9794, 1.5115, 4.173466], [8.953714, 0.0, 4.999172], [2.854714, 1.5115, 4.999172], [7.616155, 0.0, 1.763753], [1.517155, 1.5115, 1.763753], [3.198007, 0.0, 3.853294], [9.297007, 1.5115, 3.853294], [10.816493, 0.0, 1.151495], [4.717493, 1.5115, 1.151495], [-0.002331, 0.0, 4.465552], [6.096669, 1.5115, 4.465552]]}, "structure_after_relaxing_A": {"symbols": ["O", "O", "O", "O", "O", "O", "O", "O", "O", "O", "O", "O", "Al", "Ga", "Ga", "Ga", "Ga", "Ga", "Ga", "Ga"], "cell": [[12.198, 0.0, 0.0], [0.0, 3.023, 0.0], [-1.392654, 0.0, 5.615972]], "positions": [[1.8468, -0.0, 0.60522], [7.918745, 1.5115, 0.66678], [5.764301, 0.0, 1.457642], [11.782381, 1.5115, 1.432715], [9.418602, -0.0, 2.414952], [3.397301, 1.5115, 2.453494], [1.335237, 0.0, 3.164698], [7.413583, 1.5115, 3.123184], [5.131485, 0.0, 4.188862], [-1.013173, 1.5115, 4.158635], [8.913346, -0.0, 4.986986], [2.871451, 1.5115, 5.023259], [7.596848, -0.0, 1.773062], [1.50402, 1.5115, 1.763857], [3.229262, 0.0, 3.862202], [9.281853, 1.5115, 3.82525], [10.782343, -0.0, 1.141464], [4.758623, 1.5115, 1.17413], [-0.010473, -0.0, 4.452689], [6.130927, 1.5115, 4.490641]]}}], "superlattice": {"thicknesses_A": {"β-Al₀.₂₅Ga₁.₇₅O₃": 14.0, "β-In₀.₂₅Ga₁.₇₅O₃": 14.5}, "atoms_held": [1, 4, 7, 10, 13, 16, 19, 21, 23, 25, 26, 28, 31, 34, 37, 39, 41, 44, 46, 48, 51, 53, 54, 56, 58, 60, 63, 66, 69, 72, 75, 78, 80, 82, 85, 88, 91, 93, 95, 98], "structure_before_relaxing_A": {"symbols": ["O", "O", "O", "O", "O", "O", "O", "O", "O", "O", "O", "O", "O", "O", "O", "O", "O", "O", "O", "O", "O", "O", "O", "O", "O", "O", "O", "O", "O", "O", "Al", "Al", "Al", "Ga", "Ga", "Ga", "Ga", "Ga", "Ga", "Ga", "Ga", "Ga", "Ga", "Ga", "Ga", "Ga", "Ga", "Ga", "Ga", "Ga", "O", "O", "O", "O", "O", "O", "O", "O", "O", "O", "O", "O", "O", "O", "O", "O", "O", "O", "O", "O", "O", "O", "O", "O", "O", "O", "O", "O", "O", "O", "In", "In", "Ga", "Ga", "Ga", "Ga", "Ga", "Ga", "Ga", "Ga", "Ga", "Ga", "Ga", "Ga", "Ga", "Ga", "Ga", "Ga", "Ga", "Ga"], "cell": [[12.198, 0.0, 0.0], [0.0, 3.023, 0.0], [5.34222, 0.0, 28.516018]], "positions": [[1.8468, 0.0, 0.60522], [12.652146, 0.0, 6.221192], [11.259492, 0.0, 11.837164], [7.918745, 1.5115, 0.66678], [6.526091, 1.5115, 6.282752], [5.133437, 1.5115, 11.898724], [5.764301, 0.0, 1.457642], [4.371647, 0.0, 7.073614], [2.978993, 0.0, 12.689586], [11.782381, 1.5115, 1.432715], [10.389727, 1.5115, 7.048687], [8.997073, 1.5115, 12.664659], [9.418602, 0.0, 2.414952], [8.025948, 0.0, 8.030924], [6.633294, 0.0, 13.646896], [3.397301, 1.5115, 2.453494], [2.004647, 1.5115, 8.069466], [12.809993, 1.5115, 13.685438], [1.335237, 0.0, 3.164698], [12.140583, 0.0, 8.78067], [7.413583, 1.5115, 3.123184], [6.020929, 1.5115, 8.739156], [5.131485, 0.0, 4.188862], [3.738831, 0.0, 9.804834], [11.184827, 1.5115, 4.158635], [9.792173, 1.5115, 9.774607], [8.913346, 0.0, 4.986986], [7.520692, 0.0, 10.602958], [2.871451, 1.5115, 5.023259], [13.676797, 1.5115, 10.639231], [7.596848, 0.0, 1.773062], [6.204194, 0.0, 7.389034], [4.81154, 0.0, 13.005006], [1.50402, 1.5115, 1.763857], [12.309366, 1.5115, 7.379829], [10.916712, 1.5115, 12.995801], [3.229262, 0.0, 3.862202], [1.836608, 0.0, 9.478174], [9.281853, 1.5115, 3.82525], [7.889199, 1.5115, 9.441222], [10.782343, 0.0, 1.141464], [9.389689, 0.0, 6.757436], [7.997035, 0.0, 12.373408], [4.758623, 1.5115, 1.17413], [3.365969, 1.5115, 6.790102], [14.171315, 1.5115, 12.406074], [12.187527, 0.0, 4.452689], [10.794873, 0.0, 10.068661], [6.130927, 1.5115, 4.490641], [4.738273, 1.5115, 10.106613], [9.963676, 0.0, 17.59722], [8.614018, 0.0, 23.387655], [3.903475, 1.5115, 17.438764], [14.751817, 1.5115, 23.229199], [13.564428, 0.0, 18.29856], [12.21477, 0.0, 24.088994], [7.671195, 1.5115, 18.419572], [6.321537, 1.5115, 24.210006], [5.463257, 0.0, 19.562754], [16.311599, 0.0, 25.353188], [11.401374, 1.5115, 19.460282], [10.051716, 1.5115, 25.250718], [10.718277, 0.0, 14.38447], [9.368619, 0.0, 20.174905], [8.018961, 0.0, 25.96534], [4.677465, 1.5115, 14.53296], [15.525807, 1.5115, 20.323395], [14.176149, 1.5115, 26.11383], [14.495376, 0.0, 15.403994], [13.145718, 0.0, 21.19443], [11.79606, 0.0, 26.984864], [8.512783, 1.5115, 15.52282], [7.163125, 1.5115, 21.313256], [5.813467, 1.5115, 27.103691], [6.271696, 0.0, 16.349634], [4.922038, 0.0, 22.140068], [15.77038, 0.0, 27.930504], [12.194897, 1.5115, 16.216887], [10.845239, 1.5115, 22.007322], [9.495581, 1.5115, 27.797757], [15.615345, 0.0, 18.785072], [14.265687, 0.0, 24.575508], [9.534125, 1.5115, 18.779608], [8.184467, 1.5115, 24.570044], [12.595083, 0.0, 15.052838], [11.245425, 0.0, 20.843274], [9.895767, 0.0, 26.633708], [6.616439, 1.5115, 15.191962], [5.266781, 1.5115, 20.982396], [16.115123, 1.5115, 26.772832], [6.677745, 0.0, 18.14423], [5.328087, 0.0, 23.934665], [12.569973, 1.5115, 18.011134], [11.220315, 1.5115, 23.801569], [9.499362, 0.0, 15.80748], [8.149704, 0.0, 21.597914], [6.800046, 0.0, 27.388349], [3.280746, 1.5115, 15.742707], [14.129088, 1.5115, 21.533142], [12.77943, 1.5115, 27.323578]]}, "structure_after_relaxing_A": {"symbols": ["O", "O", "O", "O", "O", "O", "O", "O", "O", "O", "O", "O", "O", "O", "O", "O", "O", "O", "O", "O", "O", "O", "O", "O", "O", "O", "O", "O", "O", "O", "Al", "Al", "Al", "Ga", "Ga", "Ga", "Ga", "Ga", "Ga", "Ga", "Ga", "Ga", "Ga", "Ga", "Ga", "Ga", "Ga", "Ga", "Ga", "Ga", "O", "O", "O", "O", "O", "O", "O", "O", "O", "O", "O", "O", "O", "O", "O", "O", "O", "O", "O", "O", "O", "O", "O", "O", "O", "O", "O", "O", "O", "O", "In", "In", "Ga", "Ga", "Ga", "Ga", "Ga", "Ga", "Ga", "Ga", "Ga", "Ga", "Ga", "Ga", "Ga", "Ga", "Ga", "Ga", "Ga", "Ga"], "cell": [[12.198, 0.0, 0.0], [0.0, 3.023, 0.0], [5.34222, 0.0, 28.516018]], "positions": [[1.878151, -0.0, 0.600609], [12.652146, 0.0, 6.221192], [11.248157, 0.0, 11.848933], [7.88894, 1.5115, 0.663352], [6.526091, 1.5115, 6.282752], [5.155783, 1.5115, 11.919829], [5.745708, -0.0, 1.415195], [4.371647, 0.0, 7.073614], [3.000508, 0.0, 12.721327], [11.797347, 1.5115, 1.447948], [10.389727, 1.5115, 7.048687], [8.984465, 1.5115, 12.679771], [9.413121, -0.0, 2.404473], [8.025948, 0.0, 8.030924], [6.658516, 0.0, 13.711209], [3.404165, 1.5115, 2.443973], [2.004647, 1.5115, 8.069466], [12.815748, 1.5115, 13.685925], [1.340061, 0.0, 3.165103], [12.140583, 0.0, 8.78067], [7.406805, 1.5115, 3.116417], [6.020929, 1.5115, 8.739156], [5.135288, -0.0, 4.180439], [3.738831, 0.0, 9.804834], [11.182655, 1.5115, 4.158111], [9.792173, 1.5115, 9.774607], [8.913346, 0.0, 4.986986], [7.522318, 0.0, 10.612393], [2.871451, 1.5115, 5.023259], [13.689826, 1.5115, 10.64813], [7.578711, 0.0, 1.774828], [6.204194, 0.0, 7.389034], [4.846199, 0.0, 13.044863], [1.515827, 1.5115, 1.758849], [12.309366, 1.5115, 7.379829], [10.896124, 1.5115, 13.013357], [3.231886, -0.0, 3.858743], [1.836608, 0.0, 9.478174], [9.281263, 1.5115, 3.821777], [7.889199, 1.5115, 9.441222], [10.799609, 0.0, 1.14827], [9.389689, 0.0, 6.757436], [7.987674, 0.0, 12.394753], [4.732659, 1.5115, 1.126299], [3.365969, 1.5115, 6.790102], [14.188325, 1.5115, 12.415447], [12.187527, 0.0, 4.452689], [10.793586, 0.0, 10.078127], [6.130927, 1.5115, 4.490641], [4.74355, 1.5115, 10.122981], [9.937778, -0.0, 17.583622], [8.614018, 0.0, 23.387655], [3.925979, 1.5115, 17.429573], [14.751817, 1.5115, 23.229199], [13.564428, 0.0, 18.29856], [12.209342, -0.0, 24.077755], [7.671195, 1.5115, 18.419572], [6.329253, 1.5115, 24.225243], [5.463257, 0.0, 19.562754], [16.294602, -0.0, 25.331796], [11.401374, 1.5115, 19.460282], [10.063892, 1.5115, 25.266986], [10.736785, 0.0, 14.405826], [9.368619, 0.0, 20.174905], [8.048261, 0.0, 25.989137], [4.664615, 1.5115, 14.392403], [15.525807, 1.5115, 20.323395], [14.16074, 1.5115, 26.129042], [14.518561, 0.0, 15.456954], [13.145718, 0.0, 21.19443], [11.847188, 0.0, 26.994367], [8.467277, 1.5115, 15.481748], [7.163125, 1.5115, 21.313256], [5.776506, 1.5115, 27.066149], [6.237786, -0.0, 16.326833], [4.922038, 0.0, 22.140068], [15.709925, -0.0, 27.888593], [12.196255, 1.5115, 16.227093], [10.845239, 1.5115, 22.007322], [9.604806, 1.5115, 27.8585], [15.615345, 0.0, 18.785072], [14.242589, 0.0, 24.578249], [9.534125, 1.5115, 18.779608], [8.203462, 1.5115, 24.576692], [12.623985, 0.0, 15.081499], [11.245425, 0.0, 20.843274], [9.938326, 0.0, 26.671374], [6.550015, 1.5115, 15.152705], [5.266781, 1.5115, 20.982396], [16.085183, 1.5115, 26.732474], [6.669882, -0.0, 18.128868], [5.328087, 0.0, 23.934665], [12.577569, 1.5115, 18.014453], [11.220315, 1.5115, 23.801569], [9.466867, -0.0, 15.793886], [8.149704, 0.0, 21.597914], [6.766305, -0.0, 27.338806], [3.339745, 1.5115, 15.704823], [14.129088, 1.5115, 21.533142], [12.805984, 1.5115, 27.405989]]}}, "run_times": ["r²SCAN relaxation of a strained layer in the DFT code, 2 runs (20 atoms): 27 to 52 s each on 16 vCPUs (AMD EPYC).", "r²SCAN bands and permittivity of a strained layer in the DFT code, 2 runs (20 atoms): 87 to 164 s each on 16 vCPUs (AMD EPYC, Intel Xeon).", "r²SCAN, HSE06, dielectric-dependent hybrid and spin–orbit levels of a strained layer in the DFT code, 2 runs (20 atoms): 97 to 177 s each on 16 vCPUs (AMD EPYC, Intel Xeon).", "r²SCAN relaxation of the superlattice (100 atoms): 123 s on 16 vCPUs (AMD EPYC)."]}